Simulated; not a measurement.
{"step": "SiHCH3* → SiCH3* + H*", "face": "Mo₃Si(110)", "about": "Part of a network of reactions for the thermal atomic layer deposition of Mo3Si on itself. The slab was cut from the crystal at rev-vdW-DF2's lattice (a = 4.891 Å), and is 6.7 Å thick, with its lowest 44% of atoms held and Si outermost. In rev-vdW-DF2 it had the lowest surface energy of 15 endings of 5 low-index faces that aren't polar, each in its smallest cell, at chemical potentials midway between those of the film's equilibria with its two neighbouring solids. In rev-vdW-DF2's tests of this slab with Cl, CO and an adatom, a finer k-mesh than the energies' moved an energy of adsorption by up to 0.008 eV (0.5%), a wider cell (where the site was the same) by 0.005 eV (0.3%), and more held layers by 0.05 eV (3.1%), where the percentages are of those energies' mean size.", "method": "Plane-wave PAW DFT in our DFT code. rev-vdW-DF2 made the structures and vibrations, from starts that learned potentials proposed, and r²SCAN+rVV10, optB88-vdW and RPBE are single points on those structures. optB88-vdW is close kin to rev-vdW-DF2, so their agreement shows little, and RPBE has no dispersion, so it binds large fragments too weakly. A star marks what is adsorbed. Each fragment is alone in its cell on a clean face, where a film that grows is crowded and rough. Energies are electronic, with no zero-point energy unless they say so. The slab is Mo48Si24, with its lowest 32 atoms held, in a cell of 1.35 nm² by 22.5 Å, with a dipole correction. Its k-mesh is 2×2 shifted for structures and 3×3 shifted for energies, which are extrapolated from a Gaussian smearing of 0.2 eV. Each energy had a search for lower electronic states. rev-vdW-DF2's also tested for a magnet, and the other methods have spin only where it found one. Wavenumbers are with the slab held still, so by the reduced mass the stretch of a bond to one of its atoms is too low, by up to about half where that atom is much the lighter. Reactants and products are each at their lowest found, and apart, from runs that aren't among those timed here. Atoms count as bonded within 1.22 times the sum of their covalent radii plus 0.1 Å, and hollows of different stacking aren't told apart.", "search": "The learned potential PET-MAD began 18 scans and 40 guesses with the bonds half made, and refined the lowest, which it also tried at 24 other places. Another learned potential climbed from 32 copies of the lowest tops. DFT tried 1 of the lowest paths, and a lower one may exist. Moves between sites and conformers are taken to be faster than the step. One calculator jumped between all these structures, which is the likely cause of any warning on its trajectory's energy.", "known_errors": ["Against 15 barriers of small molecules on Ru, Rh, Ir and NiAl, derived from measurements (three are those of functionals that match molecular beams, one of them RPBE), the mean absolute error was 0.41 eV (46% of the mean size) in rev-vdW-DF2, 0.50 (55%) in r²SCAN+rVV10, 0.35 (39%) in optB88-vdW and 0.16 (18%) in RPBE. On average rev-vdW-DF2 put the 7 from the gas 0.56 eV (77%) too low, the 5 splittings on the surface 0.29 eV (31%) too low and the 3 recombinations 0.28 eV (22%) too high. In rev-vdW-DF2, 29 differences between them of over 0.2 eV (0.87 on average) were 58% off, and 86% had the right sign. So rev-vdW-DF2 missed our pass mark (0.2 eV and 25%, with differences under 50% off and 85% right in sign). RPBE met it. Trends between faces are barely tested. No measured case had a halogen, a precursor or a large ligand, or was on Mo or a silicide.", "A random 162 steps were searched again on PET-MAD alone, about three times as hard and from another seed. In rev-vdW-DF2 its top was over 0.1 eV lower (about 14% of a typical barrier) in 24, and that much higher in 11. Only 10 of the lower ones were converged saddles that lead to the products, and those were at most 0.5 eV lower.", "As a test of the program alone, VASP made r²SCAN+rVV10 single points on the same structures for 1099 steps of smaller fragments without spin. Its barriers differed from our DFT code's by a mean 0.004 eV (0.6% of their mean size), and by at most 0.03."], "outcome": "The top is a saddle that was converged on DFT's forces, with a negative curvature along its mode. DFT relaxations from its two sides gave the structures before and after it. Those could stop at 0.05 eV/Å, so either may be a shelf and no true minimum.", "top_above_the_reactants_eV": {"rev-vdW-DF2": 0.19, "r²SCAN+rVV10": 0.18, "optB88-vdW": 0.22, "RPBE": 0.19, "range": "0.04 eV, 21% of their mean size (0.04 eV without RPBE)"}, "reaction_energy_eV": {"rev-vdW-DF2": 0.25, "r²SCAN+rVV10": 0.23, "optB88-vdW": 0.31, "RPBE": 0.3, "range": "0.08 eV, 29% of their mean size (0.08 eV without RPBE)", "signs": "agree"}, "rates": {"about": "By transition-state theory, at kT/h over the highest in free energy of the top and the two sides, with no tunnelling, diffusion or count of equivalent paths. Where two fragments meet, a constant is per site, and is to be multiplied by both coverages. The adsorbate's atoms vibrate harmonically on a rigid slab, with imaginary modes and those under 50 cm⁻¹ raised to that, which understates the entropy of what is loosely bound.", "°C": [200, 300, 400], "forward": {"rev-vdW-DF2_zero_point_change_to_the_top_eV": -0.07, "rev-vdW-DF2_prefactor_over_the_top_at_300_°C_per_s": "1.9e+13", "log10_rate_constant_per_s": {"rev-vdW-DF2": [10.7, 11.3, 11.6], "r²SCAN+rVV10": [11.0, 11.5, 11.8], "optB88-vdW": [10.1, 10.8, 11.2], "RPBE": [10.2, 10.8, 11.3], "range": [0.9, 0.7, 0.6], "range_without_RPBE": [0.9, 0.7, 0.6]}}, "backward": "In every method its free energy only falls, so it's at the theory's ceiling of kT/h, about 1e13 per s."}, "in_rev-vdW-DF2": {"apart": {"SiHCH3*": "Si to 2 Mo and 2 Si; H to 1 Mo", "SiCH3*": "Si to 2 Mo and 2 Si", "H*": "H to 3 Mo"}, "along_the_path": {"before": {"eV_against_the_top_on_the_structures_mesh": -0.19, "parting_Si5–H6_Å": 1.72, "bonded": "Si to 2 Mo and 2 Si; H to 1 Mo"}, "top": {"eV_against_the_top_on_the_structures_mesh": 0.0, "parting_Si5–H6_Å": 2.45, "bonded": "Si to 2 Mo and 2 Si; H to 1 Mo"}, "after": {"eV_against_the_top_on_the_structures_mesh": -0.01, "parting_Si5–H6_Å": 2.73, "bonded": "Si to 2 Mo and 2 Si; H to 1 Mo and 1 Si"}}, "at_the_top": {"bonds_to_the_slab_Å": {"Si5–Mo(s)": [2.48, 2.51], "Si5–Si(s)": [2.49, 2.5], "H6–Mo(s)": [1.78]}, "own_bonds_Å": {"C1–H2": 1.1, "C1–H3": 1.1, "C1–H4": 1.1, "C1–Si5": 1.88}, "bader_charge_e": -0.26, "bader_charges_e": {"C1": -0.71, "H2": 0.04, "H3": 0.04, "H4": 0.03, "Si5": 0.66, "H6": -0.31}, "work_function_eV": {"clean": 4.7, "with_it": 4.36}, "d_band_centre_of_the_bonded_atoms_when_clean_eV": -0.28, "largest_move_of_a_slab_atom_Å": 0.17, "wavenumbers_cm-1": "402i 18i 98 107 184 213 279 550 708 738 765 1219 1395 1399 1607 2950 3031 3040", "structure_Å": "C1 0.00 0.00 3.25; H2 0.97 0.39 3.60; H3 -0.79 0.69 3.58; H4 -0.16 -0.99 3.70; Si5 0.00 -0.12 1.38; H6 -0.92 2.13 1.11; Mo(s) 0.37 -1.64 -0.55; Mo(s) -0.42 1.51 -0.48; Si(s) -2.03 -0.71 0.03; Si(s) 1.98 0.56 0.02"}}, "notes": ["In rev-vdW-DF2, r²SCAN+rVV10, optB88-vdW, RPBE the top lies below the reactants or the products, so the barrier is only the rise to the higher of those."], "run_times": ["a search for a fragment's poses with the learned potential PET-MAD (78 atoms): 313 s on 16 vCPUs (AMD EPYC).", "a search for a step's saddles with the learned potential PET-MAD (78 atoms): 1,412 s on 16 vCPUs (AMD EPYC).", "rev-vdW-DF2 search for a saddle and its ends in our DFT code, with the learned potential PET-MAD choosing the steps (78 atoms): 415 s on 16 vCPUs (AMD EPYC).", "rev-vdW-DF2 relaxation of a slab in our DFT code (72 atoms): 31 s on 16 vCPUs (AMD EPYC).", "rev-vdW-DF2 single point on a slab in our DFT code, with a search for lower electronic states, 3 runs (72 to 78 atoms): 19 to 381 s each on 16 vCPUs (AMD EPYC).", "r²SCAN+rVV10 single point on a slab in our DFT code, with a search for lower electronic states, 2 runs (72 to 78 atoms): 95 to 234 s each on 16 vCPUs (AMD EPYC).", "optB88-vdW single point on a slab in our DFT code, with a search for lower electronic states, 2 runs (72 to 78 atoms): 30 to 74 s each on 16 vCPUs (AMD EPYC).", "RPBE single point on a slab in our DFT code, with a search for lower electronic states, 2 runs (72 to 78 atoms): 39 to 52 s each on 16 vCPUs (AMD EPYC).", "searches for saddles and their ends with a learned potential, and not DFT (78 atoms): 23 s on one shared H100.", "rev-vdW-DF2 force constants of an adsorbate by finite differences in our DFT code (78 atoms): 631 s on 16 vCPUs (AMD EPYC)."]}